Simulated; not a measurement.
{"formula": "SrO2", "space_group": "I4/mmm", "property": "relaxed structure and ground state", "method": {"name": "B3LYP", "program": "dft", "in_general": "The crystal is relaxed with density functional theory in a plane-wave PAW code, using B3LYP, a hybrid functional that was fitted to molecules, with a fifth of exact exchange, with spin. DFT starts from a learned potential's guess (PET-MAD or PET-OMat) where that lies near the starting structure, and from the starting structure too where the guess goes far. A few collinear magnetic orders are tried wherever a moment survives, and the relaxation keeps the starting symmetry unless such an order lowers it. All this is at 0 K, for perfectly ordered crystals, without zero-point energy, spin–orbit coupling, a Hubbard U or long-range dispersion forces. Here r²SCAN relaxes each crystal first and searches its magnetic orders. B3LYP then relaxes it again on a coarser k-mesh, and its energy is corrected to the usual mesh by the change that r²SCAN shows between the two. In HSE06, where we tested it, that leaves an error of about 2 meV per atom in an insulator, and up to 20 in a metal. Where both functionals give a crystal no moments and a gap of over 0.15 eV, and r²SCAN shows that the coarser mesh displaces its structure, that is corrected in the same way."}, "values": {"volume_Å3_per_atom": 14.45, "density_g_per_cm3": 4.58, "formation_energy_eV_per_atom": -2.049, "band_gap_eV": 5.11, "least_direct_gap_eV": 5.11, "magnetic_order": "none"}, "structure": {"cell": {"a": 3.574, "c": 6.79}, "sites": [["Sr", "2a", 0, 0, 0], ["O", "4e", 0, 0, 0.3903]], "relaxed_in": "B3LYP", "starting_structure": "a measured one from the Crystallography Open Database", "before_relaxation": {"space_group": "I4/mmm", "cell": {"a": 3.55, "c": 6.55}, "sites": [["Sr", "2a", 0, 0, 0], ["O", "4e", 0, 0, 0.397]]}}, "measured": ["Measured at an unlisted temperature: a = 3.550 Å and c = 6.550 Å (Zeitschrift für Kristallographie 92, 344, 1935; COD 1010114). Cells that old were often given in kX units, and so may be 0.2% too short. The relaxed volume is 5.1% larger. In the measured cell, the relaxed fractional coordinates put every atom within 0.05 Å of its measured place."], "notes_on_the_results": {"notes": ["Relaxed SrO₂: space group I4/mmm, 3 atoms in the primitive cell, 14.45 Å³ per atom, 4.58 g/cm³", "Neighbours: Sr has 10 O (8 at 2.63 and 2 at 2.65 Å). O has 1 O at 1.49 Å and 5 Sr (4 at 2.63 and 1 at 2.65 Å). The shortest Sr–Sr distance is 3.57 Å.", "Formation energy: −2.049 eV per atom, from fcc Sr (space group Fm-3m) and O₂ molecules.", "Magnetism: no moments.", "r²SCAN had relaxed the crystal to 13.92 Å³ per atom.", "Band gap (B3LYP): 5.11 eV, direct, at the zone-boundary point k = (0, 0, 1). On this structure r²SCAN's gap is 3.50 eV, and direct. Here k is in the reciprocal axes of the conventional cell."]}, "run_times": {"this_calculation": ["r²SCAN single point, 4 runs (3 atoms): from 4 s (200 k-points, spin-polarised) to 5 s (864 k-points) on 4 vCPUs, summing to 17 s.", "r²SCAN relaxation (3 atoms, 200 k-points, 6 steps): 3 s on 4 vCPUs (AMD EPYC 9R45).", "B3LYP relaxation (3 atoms, 75 k-points, 6 steps): 10 s on 16 vCPUs (AMD EPYC).", "r²SCAN single point with band energies, 2 runs (3 atoms, 200 k-points): 3 s (bands at 10 k-points) and 4 s (bands at 114 k-points) on 4 vCPUs (AMD EPYC).", "B3LYP single point with band energies (3 atoms, 128 k-points, bands at 1 k-point): 7 s on 16 vCPUs (AMD EPYC).", "Together these used 6.3 vCPU-minutes."]}}